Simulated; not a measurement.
{"formula": "Ba2SnO4", "space_group": "I4/mmm", "property": "relaxed structure and formation energy", "method": {"name": "r²SCAN", "program": "dft", "known_error": "On oxides and halides in our tests, it missed measured formation enthalpies by 0.07 eV per atom and volumes by 1% on average. Its competing phases and elements may have used one too. Put on one zero, their energies agreed within 0.13 meV per atom in nine of ten, but about one magnetic run in fifty ended in another state."}, "notes": ["A learned potential took the relaxation's first steps, and DFT finished it. No distortion of lower symmetry was looked for, except any that an order of spins or orbitals brings, so the crystal may be unstable against one.", "The values with spin–orbit coupling rest on a further run, with no atom moved. All the others leave it out.", "The hull is built from a list of measured and predicted phases of these elements, in the same method. Most of those were relaxed by a learned potential and then loosely by DFT, which in a few left the potential's cell as it was.", "A label such as O1 counts that element's sites, in the structure's order.", "The formation energy is relative to bcc Ba, grey Sn and O₂ molecules.", "The gap in r²SCAN is typically 20 to 30% too narrow, by our tests."], "structure": {"cell": {"a": 4.158, "c": 13.315}, "sites": [["Ba", "4e", 0, 0, 0.3539], ["Sn", "2a", 0, 0, 0], ["O", "4c", 0, 0.5, 0], ["O", "4e", 0, 0, 0.1552]], "relaxed_in": "r²SCAN", "before_relaxation": {"source": "a measured one from the Crystallography Open Database", "space_group": "I4/mmm", "cell": {"a": 4.13, "c": 13.27}, "sites": [["Ba", "4e", 0, 0, 0.355], ["Sn", "2a", 0, 0, 0], ["O", "4c", 0, 0.5, 0], ["O", "4e", 0, 0, 0.155]]}}, "values": {"formation_energy_eV_per_atom": -2.612, "energy_above_hull_meV_per_atom": 0, "cohesive_energy_eV_per_atom": 5.28, "band_gap_eV": 3.45, "gap_is_direct": false, "least_direct_gap_eV": 3.79, "density_g_per_cm3": 6.6, "volume_Å3_per_atom": 16.45, "magnetic_order": "none", "formation_energy_with_spin_orbit_eV_per_atom": -2.609, "band_gap_with_spin_orbit_eV": 3.45, "least_direct_gap_with_spin_orbit_eV": 3.76, "dimensions_of_bonding": 3, "is_polar": false, "nearest_neighbours_Å": {"Sn–O": 2.07, "Ba–O": 2.65}, "neighbours": {"Ba": "9 O (1 at 2.65, 4 at 2.85 and 4 at 2.94 Å)", "Sn": "6 O (2 at 2.07 and 4 at 2.08 Å) [SnO₆ octahedron]", "O1": "2 Sn at 2.08 Å (180° apart) and 4 Ba at 2.85 Å", "O2": "1 Sn at 2.07 Å and 5 Ba (1 at 2.65 and 4 at 2.94 Å)"}, "shortest_distances_of_other_pairs_Å": {"Ba–Sn": 3.53, "Ba–Ba": 3.89}, "lowest_mixture_of_other_formulas": [{"formula": "Ba3Sn2O7", "space_group": "I4/mmm", "share_of_atoms": 0.857, "formation_energy_eV_per_atom": -2.552, "structure_is_from": "the Materials Project"}, {"formula": "BaO", "space_group": "Fm-3m", "share_of_atoms": 0.143, "formation_energy_eV_per_atom": -2.759, "structure_is_from": "the Materials Project"}], "energy_above_that_mixture_meV_per_atom": -30}, "measured": ["Measured at an unlisted temperature: a = 4.130 Å and c = 13.270 Å (Comptes Rendus Hebdomadaires des Seances de l'Academie des Sciences 248, 106, 1959; COD 1539932). The relaxed volume is 1.7% larger. In the measured cell, the relaxed fractional coordinates put every atom within 0.02 Å of its measured place.", "Measured on Ba2SnO4 (I4/mmm): density 6.4 g/cm³ (nanostructure, experimental, nanocrystalline powder, hydrostatic in toluene).", "Measured: volume 16.17 Å³/atom (diffraction)."], "notes_on_the_results": {"notes": ["Through its 9 O, Ba shares faces with 5 Ba and 4 Sn, edges with 4 Ba, and corners with 8 Ba and 1 Sn. Through its 6 O, Sn shares faces with 8 Ba, and corners with 2 Ba and 4 Sn (Sn–O–Sn 180°).", "Learned potentials relaxed some other structures of this formula and put them higher, and DFT didn't calculate them. The nearest are in space groups Pbam and Pnma, and are estimated to lie about 140 and 155 meV per atom higher.", "The relaxed crystal is itself among the listed phases, one from the Materials Project, and the Materials Project or the COD lists a sample in its space group.", "No moments survive from a start with parallel spins.", "The band gap is indirect, from a point near k = (0.32, 0, 0) to Γ. The least direct gap lies at Γ. Here k is in the reciprocal axes of the conventional cell."]}, "run_times": {"relaxation_and_ground_state": ["r²SCAN single point, 3 runs (7 atoms): from 2 s (75 k-points) to 8 s (400 k-points) on 4 vCPUs, summing to 14 s.", "r²SCAN relaxation (7 atoms, 72 k-points, 4 steps): 8 s on 4 vCPUs (Intel Xeon Platinum 8488C).", "r²SCAN single point with band energies, 3 runs (7 atoms, 72 k-points): from 4 s (bands at 10 k-points) to 8 s (bands at 61 k-points) on 4 vCPUs, summing to 17 s.", "r²SCAN+SOC single point with band energies (7 atoms, 75 k-points, bands at 9 k-points): 7 s on 4 vCPUs (Intel Xeon 6975P-C).", "Together these used 3.1 vCPU-minutes."]}}